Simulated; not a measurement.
{"material": "amorphous In₀.₆Al₀.₄O₁.₅ on GaN", "family": "amorphous insulators on GaN and silicon carbide", "design": {"channel": "GaN", "host": "In", "guest": "Al", "share": 0.4, "nitrogen": 0}, "what": "one periodic stack of amorphous In₀.₆Al₀.₄O₁.₅ and GaN(0001), with two interfaces", "formula": "Al20Ga120In30H18N120O84", "method": "Quenched from the melt with the learned potential PET-MAD, and partly relaxed in r²SCAN with the channel's inner planes held. The barriers use this stack's line-up, HSE06 edges for the channel, and dielectric-dependent PBE0 edges for the vibrating glass. The channel is two mirrored halves, whose backs are capped with hydrogen and face each other across a gap.", "check_against_measurements": {"summary": "Barriers for holes were compared with 18 photoemission values from three groups, mostly of simple oxides on GaN. A change of insulator within one group's values was 0.63 eV off, against 1.03 eV for predicting no change, but among the metal oxides alone it was hardly better than predicting no change. Barriers for electrons failed the same check (1.6 eV off, no better than no change), and oxynitrides, the interface's own dipole and the other properties are unchecked.", "properties": {"barrier for holes": {"bar": "missed, with an error in a change of 0.63 eV, where 0.5 was allowed and predicting no change gives 1.03", "least_change_taken_as_resolved": "0.65 eV"}}, "failed": {"barrier for electrons": "an error in a change of 1.63 eV, against a bar of 0.50 and 1.60 for predicting no change"}}, "known_limit": "Against 12 measured cases on GaN and SiC, ten of this method's conduction edges were within about 0.8 eV, as often high as low. MgO's was about 3 eV too low, and that of an oxide of Al and Ti 1.5 eV too high. So a change in the barrier for electrons between insulators was no better than predicting none.", "caveats": ["By our own rule, a cell is partly crystallised if its cations' strongest Bragg peak is over half a perfect crystal's. Glassy ones have 0.15 to 0.4 of it, and some lie between.", "The hybrid's gaps of these glasses can miss those of real films by about 2 eV either way. Silica's is 9.9 eV against a measured 8.9 (Afanas'ev and Stesmans, 2000), and MgO's barriers on GaN are 2.3 eV for holes and 0.1 for electrons, against a measured 1.2 and 2.8 (Supardan and colleagues, 2019)."], "quench_ps": 13.8, "partly_crystallised": false, "strongest_bragg_peak_of_the_cations": 0.275, "barriers_ev": {"electrons": 0.118, "holes": 0.628}, "r2scan_gap_at_one_k_point_ev": 2.034, "largest_force_left_ev_angstrom": 0.05, "structure_from_learned_potential": {"lattice_angstrom": [[9.567, 5.524, 0.0], [-9.567, 5.524, 0.0], [0.0, 0.0, 46.764]], "sites_fractional": [["Ga", 0.9983, 0.4992, 0.601], ["Ga", 0.1658, 0.8344, 0.5988], ["Ga", 0.0011, 0.0033, 0.5999], ["Ga", 0.1639, 0.3291, 0.6003], ["Ga", 0.3314, 0.6656, 0.5975], ["Ga", 0.3349, 0.1679, 0.5993], ["Ga", 0.5003, 0.5021, 0.5994], ["Ga", 0.6646, 0.8307, 0.5998], ["Ga", 0.5049, 0.005, 0.6009], ["Ga", 0.669, 0.3327, 0.6008], ["Ga", 0.8346, 0.6676, 0.5972], ["Ga", 0.8306, 0.1633, 0.6012], ["N", 0.163, 0.6655, 0.5858], ["N", 0.3361, 0.0014, 0.5865], ["N", 0.1674, 0.1668, 0.5857], ["N", 0.3304, 0.4959, 0.5864], ["N", 0.5003, 0.8354, 0.5863], ["N", 0.5028, 0.3356, 0.5867], ["N", 0.6654, 0.6659, 0.5851], ["N", 0.8325, 0.9991, 0.5868], ["N", 0.6692, 0.1677, 0.5862], ["N", 0.833, 0.4989, 0.586], ["N", 0.0011, 0.8374, 0.5857], ["N", 0.9983, 0.3305, 0.5872], ["Ga", 0.1653, 0.6661, 0.5443], ["Ga", 0.3343, 0.0003, 0.5446], ["Ga", 0.1668, 0.1668, 0.5444], ["Ga", 0.3328, 0.4988, 0.5444], ["Ga", 0.5007, 0.8345, 0.5445], ["Ga", 0.5009, 0.3338, 0.5448], ["Ga", 0.6662, 0.6666, 0.544], ["Ga", 0.8334, 0.0002, 0.5448], ["Ga", 0.6671, 0.1668, 0.5447], ["Ga", 0.8332, 0.4991, 0.5445], ["Ga", 0.0005, 0.8345, 0.5441], ["Ga", 0.9996, 0.3328, 0.5451], ["N", 0.0, 0.5, 0.5308], ["N", 0.1667, 0.8333, 0.5308], ["N", 0.0, 0.0, 0.5308], ["N", 0.1667, 0.3333, 0.5308], ["N", 0.3333, 0.6667, 0.5308], ["N", 0.3333, 0.1667, 0.5308], ["N", 0.5, 0.5, 0.5308], ["N", 0.6667, 0.8333, 0.5308], ["N", 0.5, 0.0, 0.5308], ["N", 0.6667, 0.3333, 0.5308], ["N", 0.8333, 0.6667, 0.5308], ["N", 0.8333, 0.1667, 0.5308], ["Ga", 0.0, 0.5, 0.4889], ["Ga", 0.1667, 0.8333, 0.4889], ["Ga", 0.0, 0.0, 0.4889], ["Ga", 0.1667, 0.3333, 0.4889], ["Ga", 0.3333, 0.6667, 0.4889], ["Ga", 0.3333, 0.1667, 0.4889], ["Ga", 0.5, 0.5, 0.4889], ["Ga", 0.6667, 0.8333, 0.4889], ["Ga", 0.5, 0.0, 0.4889], ["Ga", 0.6667, 0.3333, 0.4889], ["Ga", 0.8333, 0.6667, 0.4889], ["Ga", 0.8333, 0.1667, 0.4889], ["N", 0.1667, 0.6667, 0.4752], ["N", 0.3333, 1.0, 0.4752], ["N", 0.1667, 0.1667, 0.4752], ["N", 0.3333, 0.5, 0.4752], ["N", 0.5, 0.8333, 0.4752], ["N", 0.5, 0.3333, 0.4752], ["N", 0.6667, 0.6667, 0.4752], ["N", 0.8333, 1.0, 0.4752], ["N", 0.6667, 0.1667, 0.4752], ["N", 0.8333, 0.5, 0.4752], ["N", 0.0, 0.8333, 0.4752], ["N", 1.0, 0.3333, 0.4752], ["Ga", 0.1667, 0.6667, 0.4334], ["Ga", 0.3333, 1.0, 0.4334], ["Ga", 0.1667, 0.1667, 0.4334], ["Ga", 0.3333, 0.5, 0.4334], ["Ga", 0.5, 0.8333, 0.4334], ["Ga", 0.5, 0.3333, 0.4334], ["Ga", 0.6667, 0.6667, 0.4334], ["Ga", 0.8333, 1.0, 0.4334], ["Ga", 0.6667, 0.1667, 0.4334], ["Ga", 0.8333, 0.5, 0.4334], ["Ga", 0.0, 0.8333, 0.4334], ["Ga", 1.0, 0.3333, 0.4334], ["N", 0.0, 0.5, 0.4197], ["N", 0.1667, 0.8333, 0.4197], ["N", 0.0, 0.0, 0.4197], ["N", 0.1667, 0.3333, 0.4197], ["N", 0.3333, 0.6667, 0.4197], ["N", 0.3333, 0.1667, 0.4197], ["N", 0.5, 0.5, 0.4197], ["N", 0.6667, 0.8333, 0.4197], ["N", 0.5, 0.0, 0.4197], ["N", 0.6667, 0.3333, 0.4197], ["N", 0.8333, 0.6667, 0.4197], ["N", 0.8333, 0.1667, 0.4197], ["Ga", 0.0, 0.5, 0.3778], ["Ga", 0.1667, 0.8333, 0.3778], ["Ga", 0.0, 0.0, 0.3778], ["Ga", 0.1667, 0.3333, 0.3778], ["Ga", 0.3333, 0.6667, 0.3778], ["Ga", 0.3333, 0.1667, 0.3778], ["Ga", 0.5, 0.5, 0.3778], ["Ga", 0.6667, 0.8333, 0.3778], ["Ga", 0.5, 0.0, 0.3778], ["Ga", 0.6667, 0.3333, 0.3778], ["Ga", 0.8333, 0.6667, 0.3778], ["Ga", 0.8333, 0.1667, 0.3778], ["N", 0.1667, 0.6667, 0.3641], ["N", 0.3333, 1.0, 0.3641], ["N", 0.1667, 0.1667, 0.3641], ["N", 0.3333, 0.5, 0.3641], ["N", 0.5, 0.8333, 0.3641], ["N", 0.5, 0.3333, 0.3641], ["N", 0.6667, 0.6667, 0.3641], ["N", 0.8333, 1.0, 0.3641], ["N", 0.6667, 0.1667, 0.3641], ["N", 0.8333, 0.5, 0.3641], ["N", 0.0, 0.8333, 0.3641], ["N", 1.0, 0.3333, 0.3641], ["H", 0.3333, 1.0, 0.3423], ["H", 0.1667, 0.1667, 0.3423], ["H", 0.3333, 0.5, 0.3423], ["H", 0.5, 0.8333, 0.3423], ["H", 0.6667, 0.6667, 0.3423], ["H", 0.6667, 0.1667, 0.3423], ["H", 0.8333, 0.5, 0.3423], ["H", 0.0, 0.8333, 0.3423], ["H", 1.0, 0.3333, 0.3423], ["Ga", 0.9987, 0.4978, 0.0004], ["Ga", 0.1695, 0.8337, 0.9992], ["Ga", 0.9997, 0.0004, 0.0024], ["Ga", 0.1598, 0.332, 0.9987], ["Ga", 0.3348, 0.6663, 0.9998], ["Ga", 0.3319, 0.1709, 0.9988], ["Ga", 0.5012, 0.4974, 0.0016], ["Ga", 0.669, 0.8317, 0.9983], ["Ga", 0.5009, 0.9997, 0.0001], ["Ga", 0.6643, 0.3299, 0.9994], ["Ga", 0.8329, 0.6665, 0.0012], ["Ga", 0.8293, 0.1641, 0.0007], ["N", 0.1673, 0.6657, 0.0133], ["N", 0.3329, 0.0025, 0.0124], ["N", 0.165, 0.1695, 0.0138], ["N", 0.3294, 0.4967, 0.0125], ["N", 0.5026, 0.8321, 0.0133], ["N", 0.4988, 0.3305, 0.0143], ["N", 0.6673, 0.6669, 0.0143], ["N", 0.8307, 0.998, 0.0138], ["N", 0.6642, 0.1644, 0.0144], ["N", 0.8322, 0.4988, 0.0133], ["N", 0.0038, 0.8339, 0.014], ["N", 0.9972, 0.3319, 0.0141], ["Ga", 0.167, 0.6666, 0.0553], ["Ga", 0.3333, 0.0007, 0.0548], ["Ga", 0.1672, 0.1678, 0.0555], ["Ga", 0.3323, 0.4993, 0.055], ["Ga", 0.501, 0.8333, 0.0551], ["Ga", 0.4999, 0.3324, 0.0556], ["Ga", 0.6669, 0.6673, 0.0557], ["Ga", 0.8322, 0.9993, 0.0555], ["Ga", 0.6663, 0.1665, 0.0556], ["Ga", 0.8329, 0.4995, 0.0553], ["Ga", 0.0011, 0.8333, 0.0557], ["Ga", 1.0, 0.333, 0.0556], ["N", 0.0, 0.5, 0.0692], ["N", 0.1667, 0.8333, 0.0692], ["N", 0.0, 0.0, 0.0692], ["N", 0.1667, 0.3333, 0.0692], ["N", 0.3333, 0.6667, 0.0692], ["N", 0.3333, 0.1667, 0.0692], ["N", 0.5, 0.5, 0.0692], ["N", 0.6667, 0.8333, 0.0692], ["N", 0.5, 0.0, 0.0692], ["N", 0.6667, 0.3333, 0.0692], ["N", 0.8333, 0.6667, 0.0692], ["N", 0.8333, 0.1667, 0.0692], ["Ga", 0.0, 0.5, 0.1111], ["Ga", 0.1667, 0.8333, 0.1111], ["Ga", 0.0, 0.0, 0.1111], ["Ga", 0.1667, 0.3333, 0.1111], ["Ga", 0.3333, 0.6667, 0.1111], ["Ga", 0.3333, 0.1667, 0.1111], ["Ga", 0.5, 0.5, 0.1111], ["Ga", 0.6667, 0.8333, 0.1111], ["Ga", 0.5, 0.0, 0.1111], ["Ga", 0.6667, 0.3333, 0.1111], ["Ga", 0.8333, 0.6667, 0.1111], ["Ga", 0.8333, 0.1667, 0.1111], ["N", 0.1667, 0.6667, 0.1248], ["N", 0.3333, 1.0, 0.1248], ["N", 0.1667, 0.1667, 0.1248], ["N", 0.3333, 0.5, 0.1248], ["N", 0.5, 0.8333, 0.1248], ["N", 0.5, 0.3333, 0.1248], ["N", 0.6667, 0.6667, 0.1248], ["N", 0.8333, 1.0, 0.1248], ["N", 0.6667, 0.1667, 0.1248], ["N", 0.8333, 0.5, 0.1248], ["N", 0.0, 0.8333, 0.1248], ["N", 1.0, 0.3333, 0.1248], ["Ga", 0.1667, 0.6667, 0.1666], ["Ga", 0.3333, 1.0, 0.1666], ["Ga", 0.1667, 0.1667, 0.1666], ["Ga", 0.3333, 0.5, 0.1666], ["Ga", 0.5, 0.8333, 0.1666], ["Ga", 0.5, 0.3333, 0.1666], ["Ga", 0.6667, 0.6667, 0.1666], ["Ga", 0.8333, 1.0, 0.1666], ["Ga", 0.6667, 0.1667, 0.1666], ["Ga", 0.8333, 0.5, 0.1666], ["Ga", 0.0, 0.8333, 0.1666], ["Ga", 1.0, 0.3333, 0.1666], ["N", 0.0, 0.5, 0.1803], ["N", 0.1667, 0.8333, 0.1803], ["N", 0.0, 0.0, 0.1803], ["N", 0.1667, 0.3333, 0.1803], ["N", 0.3333, 0.6667, 0.1803], ["N", 0.3333, 0.1667, 0.1803], ["N", 0.5, 0.5, 0.1803], ["N", 0.6667, 0.8333, 0.1803], ["N", 0.5, 0.0, 0.1803], ["N", 0.6667, 0.3333, 0.1803], ["N", 0.8333, 0.6667, 0.1803], ["N", 0.8333, 0.1667, 0.1803], ["Ga", 0.0, 0.5, 0.2222], ["Ga", 0.1667, 0.8333, 0.2222], ["Ga", 0.0, 0.0, 0.2222], ["Ga", 0.1667, 0.3333, 0.2222], ["Ga", 0.3333, 0.6667, 0.2222], ["Ga", 0.3333, 0.1667, 0.2222], ["Ga", 0.5, 0.5, 0.2222], ["Ga", 0.6667, 0.8333, 0.2222], ["Ga", 0.5, 0.0, 0.2222], ["Ga", 0.6667, 0.3333, 0.2222], ["Ga", 0.8333, 0.6667, 0.2222], ["Ga", 0.8333, 0.1667, 0.2222], ["N", 0.1667, 0.6667, 0.2358], ["N", 0.3333, 1.0, 0.2358], ["N", 0.1667, 0.1667, 0.2358], ["N", 0.3333, 0.5, 0.2358], ["N", 0.5, 0.8333, 0.2358], ["N", 0.5, 0.3333, 0.2358], ["N", 0.6667, 0.6667, 0.2358], ["N", 0.8333, 1.0, 0.2358], ["N", 0.6667, 0.1667, 0.2358], ["N", 0.8333, 0.5, 0.2358], ["N", 0.0, 0.8333, 0.2358], ["N", 1.0, 0.3333, 0.2358], ["H", 0.3333, 1.0, 0.2577], ["H", 0.1667, 0.1667, 0.2577], ["H", 0.3333, 0.5, 0.2577], ["H", 0.5, 0.8333, 0.2577], ["H", 0.6667, 0.6667, 0.2577], ["H", 0.6667, 0.1667, 0.2577], ["H", 0.8333, 0.5, 0.2577], ["H", 0.0, 0.8333, 0.2577], ["H", 1.0, 0.3333, 0.2577], ["O", 0.9761, 0.6984, 0.692], ["O", 0.4876, 0.8459, 0.744], ["O", 0.6693, 0.4953, 0.9093], ["O", 0.3622, 0.8188, 0.9074], ["Al", 0.1417, 0.1619, 0.947], ["Al", 0.3499, 0.8349, 0.9454], ["Al", 0.86, 0.8486, 0.9459], ["O", 0.3264, 0.3401, 0.6839], ["In", 0.3832, 0.4113, 0.7317], ["In", 0.9889, 0.3176, 0.6658], ["Al", 0.3866, 0.1043, 0.8853], ["O", 0.1491, 0.478, 0.6873], ["In", 0.0058, 0.8495, 0.6618], ["In", 0.7971, 0.2586, 0.7962], ["Al", 0.4822, 0.878, 0.7081], ["O", 0.2208, 0.9513, 0.895], ["O", 0.6511, 0.0344, 0.9008], ["In", 0.8217, 0.514, 0.8787], ["O", 0.0561, 0.8287, 0.7999], ["O", 0.3814, 0.7043, 0.6934], ["In", 0.7882, 0.1941, 0.8713], ["O", 0.0186, 0.027, 0.64], ["O", 0.1916, 0.2072, 0.7442], ["Al", 0.2131, 0.2024, 0.7827], ["Al", 0.1179, 0.4124, 0.7702], ["In", 0.3987, 0.5227, 0.8124], ["In", 0.5146, 0.2801, 0.8353], ["O", 0.5335, 0.8627, 0.8517], ["O", 0.5134, 0.4989, 0.963], ["O", 0.5582, 0.614, 0.7207], ["In", 0.3344, 0.8346, 0.6565], ["O", 0.3428, 0.868, 0.8035], ["O", 0.0176, 0.919, 0.7337], ["Al", 0.9637, 0.3249, 0.944], ["O", 0.8633, 0.7012, 0.9622], ["O", 0.7533, 0.4562, 0.7304], ["In", 0.9051, 0.7666, 0.834], ["O", 0.4886, 0.165, 0.9155], ["O", 0.644, 0.0078, 0.6913], ["O", 0.7765, 0.9371, 0.75], ["In", 0.3338, 0.5216, 0.6647], ["Al", 0.6881, 0.6675, 0.6549], ["O", 0.21, 0.3575, 0.7934], ["O", 0.8795, 0.3078, 0.9109], ["In", 0.571, 0.5653, 0.8793], ["Al", 0.6152, 0.2806, 0.7239], ["O", 0.7774, 0.6732, 0.8669], ["In", 0.5901, 0.737, 0.7598], ["O", 0.1497, 0.0511, 0.687], ["O", 0.8251, 0.1798, 0.9618], ["O", 0.646, 0.163, 0.7452], ["O", 0.6792, 0.5267, 0.6778], ["O", 0.9986, 0.4873, 0.9603], ["Al", 0.0731, 0.9764, 0.8925], ["O", 0.4872, 0.3026, 0.742], ["O", 0.9377, 0.5858, 0.8406], ["O", 0.2325, 0.7783, 0.8511], ["O", 0.5504, 0.2101, 0.6896], ["O", 0.9306, 0.3074, 0.8318], ["In", 0.6487, 0.4641, 0.7695], ["In", 0.7937, 0.9771, 0.6682], ["Al", 0.257, 0.2997, 0.887], ["O", 0.8119, 0.1462, 0.6418], ["In", 0.6537, 0.1543, 0.9355], ["O", 0.5156, 0.7563, 0.8035], ["O", 0.3313, 0.1903, 0.6382], ["O", 0.1656, 0.8396, 0.6382], ["O", 0.648, 0.3125, 0.961], ["O", 0.5149, 0.4727, 0.8391], ["O", 0.8081, 0.0404, 0.8486], ["O", 0.8377, 0.6769, 0.6363], ["O", 0.3285, 0.1754, 0.8051], ["Al", 0.2252, 0.5955, 0.7158], ["O", 0.3853, 0.4408, 0.9088], ["O", 0.1888, 0.8143, 0.959], ["In", 0.1667, 0.747, 0.776], ["O", 0.6937, 0.8176, 0.9588], ["O", 0.5603, 0.731, 0.9], ["O", 0.3634, 0.2402, 0.8731], ["O", 0.6894, 0.3098, 0.8633], ["O", 0.1563, 0.312, 0.6411], ["Al", 0.1903, 0.1777, 0.6585], ["In", 0.5023, 0.335, 0.6644], ["In", 0.4888, 0.997, 0.7716], ["O", 0.1391, 0.1476, 0.9095], ["In", 0.1762, 0.8776, 0.7189], ["O", 0.774, 0.6855, 0.7618], ["O", 0.9544, 0.1297, 0.7002], ["O", 0.9998, 0.0062, 0.9623], ["In", 0.8064, 0.1228, 0.7329], ["O", 0.6623, 0.3127, 0.6401], ["O", 0.0447, 0.6475, 0.8991], ["Al", 0.2075, 0.7877, 0.8871], ["O", 0.4884, 0.5148, 0.7741], ["O", 0.3559, 0.9236, 0.6959], ["O", 0.0466, 0.0846, 0.796], ["In", 0.5066, 0.3446, 0.9348], ["O", 0.0602, 0.9725, 0.854], ["O", 0.1513, 0.6827, 0.7328], ["In", 0.4926, 0.6377, 0.9385], ["O", 0.2411, 0.4902, 0.7419], ["Al", 0.0775, 0.0865, 0.7183], ["In", 0.2393, 0.9741, 0.8256], ["In", 0.996, 0.6589, 0.94], ["O", 0.3243, 0.6632, 0.6364], ["O", 0.7887, 0.8443, 0.8123], ["O", 0.1108, 0.3021, 0.9577], ["In", 0.9169, 0.8975, 0.7746], ["O", 0.4933, 0.9813, 0.9606], ["O", 0.9808, 0.477, 0.6397], ["O", 0.4242, 0.0666, 0.8507], ["O", 0.8122, 0.2994, 0.6858], ["O", 0.6631, 0.3387, 0.8001], ["Al", 0.6512, 0.1628, 0.6653], ["O", 0.1454, 0.3069, 0.8624], ["O", 0.6708, 0.8109, 0.6387], ["In", 0.8529, 0.5003, 0.6696], ["O", 0.8014, 0.8022, 0.6821], ["O", 0.287, 0.9523, 0.7568], ["O", 0.9405, 0.2809, 0.7631], ["In", 0.7764, 0.6561, 0.7169], ["O", 0.3548, 0.6863, 0.9597], ["O", 0.2927, 0.5935, 0.8371], ["O", 0.6596, 0.0433, 0.8002], ["O", 0.3061, 0.1993, 0.9606], ["O", 0.1017, 0.544, 0.789], ["O", 0.9378, 0.8573, 0.9136], ["Al", 0.6738, 0.9124, 0.8232], ["In", 0.0812, 0.5225, 0.8344], ["Al", 0.3799, 0.7775, 0.8307], ["O", 0.5126, 0.5267, 0.6398], ["In", 0.0171, 0.1489, 0.8358], ["Al", 0.5332, 0.8676, 0.8891], ["O", 0.5158, 0.0149, 0.6406]]}, "structure_after_r2scan": {"lattice_angstrom": [[9.567, 5.524, 0.0], [-9.567, 5.524, 0.0], [0.0, 0.0, 46.764]], "sites_fractional": [["Ga", 0.9994, 0.5005, 0.6012], ["Ga", 0.167, 0.8356, 0.599], ["Ga", 0.0023, 0.0048, 0.6001], ["Ga", 0.1653, 0.3306, 0.6004], ["Ga", 0.3329, 0.6673, 0.598], ["Ga", 0.3361, 0.1693, 0.5996], ["Ga", 0.502, 0.5038, 0.5997], ["Ga", 0.666, 0.832, 0.5999], ["Ga", 0.5066, 0.0067, 0.6009], ["Ga", 0.6702, 0.3338, 0.6008], ["Ga", 0.8361, 0.669, 0.5974], ["Ga", 0.8315, 0.1647, 0.6014], ["N", 0.1645, 0.6668, 0.586], ["N", 0.3374, 0.0028, 0.5866], ["N", 0.1687, 0.1683, 0.5858], ["N", 0.3321, 0.4978, 0.5867], ["N", 0.5017, 0.8368, 0.5864], ["N", 0.504, 0.3371, 0.5868], ["N", 0.6669, 0.6673, 0.5852], ["N", 0.8336, 0.0007, 0.5869], ["N", 0.6706, 0.1692, 0.5861], ["N", 0.8344, 0.5002, 0.5861], ["N", 0.0026, 0.839, 0.5858], ["N", 0.9994, 0.3318, 0.5874], ["Ga", 0.1656, 0.6663, 0.5445], ["Ga", 0.3344, 0.0005, 0.5448], ["Ga", 0.1669, 0.1669, 0.5444], ["Ga", 0.333, 0.4991, 0.5446], ["Ga", 0.5008, 0.8346, 0.5447], ["Ga", 0.5011, 0.3341, 0.5449], ["Ga", 0.6664, 0.6668, 0.544], ["Ga", 0.8334, 0.0004, 0.5449], ["Ga", 0.6673, 0.1669, 0.5447], ["Ga", 0.8334, 0.4993, 0.5446], ["Ga", 0.0007, 0.8347, 0.5442], ["Ga", 0.9996, 0.3329, 0.5452], ["N", 0.0, 0.5, 0.5308], ["N", 0.1667, 0.8333, 0.5308], ["N", 0.0, 0.0, 0.5308], ["N", 0.1667, 0.3333, 0.5308], ["N", 0.3333, 0.6667, 0.5308], ["N", 0.3333, 0.1667, 0.5308], ["N", 0.5, 0.5, 0.5308], ["N", 0.6667, 0.8333, 0.5308], ["N", 0.5, 0.0, 0.5308], ["N", 0.6667, 0.3333, 0.5308], ["N", 0.8333, 0.6667, 0.5308], ["N", 0.8333, 0.1667, 0.5308], ["Ga", 0.0, 0.5, 0.4889], ["Ga", 0.1667, 0.8333, 0.4889], ["Ga", 0.0, 0.0, 0.4889], ["Ga", 0.1667, 0.3333, 0.4889], ["Ga", 0.3333, 0.6667, 0.4889], ["Ga", 0.3333, 0.1667, 0.4889], ["Ga", 0.5, 0.5, 0.4889], ["Ga", 0.6667, 0.8333, 0.4889], ["Ga", 0.5, 0.0, 0.4889], ["Ga", 0.6667, 0.3333, 0.4889], ["Ga", 0.8333, 0.6667, 0.4889], ["Ga", 0.8333, 0.1667, 0.4889], ["N", 0.1667, 0.6667, 0.4752], ["N", 0.3333, 1.0, 0.4752], ["N", 0.1667, 0.1667, 0.4752], ["N", 0.3333, 0.5, 0.4752], ["N", 0.5, 0.8333, 0.4752], ["N", 0.5, 0.3333, 0.4752], ["N", 0.6667, 0.6667, 0.4752], ["N", 0.8333, 1.0, 0.4752], ["N", 0.6667, 0.1667, 0.4752], ["N", 0.8333, 0.5, 0.4752], ["N", 0.0, 0.8333, 0.4752], ["N", 1.0, 0.3333, 0.4752], ["Ga", 0.1667, 0.6667, 0.4334], ["Ga", 0.3333, 1.0, 0.4334], ["Ga", 0.1667, 0.1667, 0.4334], ["Ga", 0.3333, 0.5, 0.4334], ["Ga", 0.5, 0.8333, 0.4334], ["Ga", 0.5, 0.3333, 0.4334], ["Ga", 0.6667, 0.6667, 0.4334], ["Ga", 0.8333, 1.0, 0.4334], ["Ga", 0.6667, 0.1667, 0.4334], ["Ga", 0.8333, 0.5, 0.4334], ["Ga", 0.0, 0.8333, 0.4334], ["Ga", 1.0, 0.3333, 0.4334], ["N", 0.0, 0.5, 0.4197], ["N", 0.1667, 0.8333, 0.4197], ["N", 0.0, 0.0, 0.4197], ["N", 0.1667, 0.3333, 0.4197], ["N", 0.3333, 0.6667, 0.4197], ["N", 0.3333, 0.1667, 0.4197], ["N", 0.5, 0.5, 0.4197], ["N", 0.6667, 0.8333, 0.4197], ["N", 0.5, 0.0, 0.4197], ["N", 0.6667, 0.3333, 0.4197], ["N", 0.8333, 0.6667, 0.4197], ["N", 0.8333, 0.1667, 0.4197], ["Ga", 0.0, 0.5, 0.3778], ["Ga", 0.1667, 0.8333, 0.3778], ["Ga", 0.0, 0.0, 0.3778], ["Ga", 0.1667, 0.3333, 0.3778], ["Ga", 0.3333, 0.6667, 0.3778], ["Ga", 0.3333, 0.1667, 0.3778], ["Ga", 0.5, 0.5, 0.3778], ["Ga", 0.6667, 0.8333, 0.3778], ["Ga", 0.5, 0.0, 0.3778], ["Ga", 0.6667, 0.3333, 0.3778], ["Ga", 0.8333, 0.6667, 0.3778], ["Ga", 0.8333, 0.1667, 0.3778], ["N", 0.1667, 0.6667, 0.3641], ["N", 0.3333, 1.0, 0.3641], ["N", 0.1667, 0.1667, 0.3641], ["N", 0.3333, 0.5, 0.3641], ["N", 0.5, 0.8333, 0.3641], ["N", 0.5, 0.3333, 0.3641], ["N", 0.6667, 0.6667, 0.3641], ["N", 0.8333, 1.0, 0.3641], ["N", 0.6667, 0.1667, 0.3641], ["N", 0.8333, 0.5, 0.3641], ["N", 0.0, 0.8333, 0.3641], ["N", 1.0, 0.3333, 0.3641], ["H", 0.3333, 1.0, 0.3423], ["H", 0.1667, 0.1667, 0.3423], ["H", 0.3333, 0.5, 0.3423], ["H", 0.5, 0.8333, 0.3423], ["H", 0.6667, 0.6667, 0.3423], ["H", 0.6667, 0.1667, 0.3423], ["H", 0.8333, 0.5, 0.3423], ["H", 0.0, 0.8333, 0.3423], ["H", 1.0, 0.3333, 0.3423], ["Ga", 0.9983, 0.4974, 0.0002], ["Ga", 0.1693, 0.8331, 0.9992], ["Ga", 0.999, 0.9997, 0.0023], ["Ga", 0.1595, 0.3312, 0.9986], ["Ga", 0.3341, 0.6655, 0.9999], ["Ga", 0.3311, 0.17, 0.9988], ["Ga", 0.5007, 0.4966, 0.0015], ["Ga", 0.6685, 0.8309, 0.9983], ["Ga", 0.5006, 0.9989, 0.0001], ["Ga", 0.6636, 0.329, 0.9994], ["Ga", 0.8323, 0.6658, 0.0015], ["Ga", 0.8292, 0.1639, 0.0007], ["N", 0.1668, 0.6652, 0.0133], ["N", 0.3327, 0.002, 0.0125], ["N", 0.1645, 0.1689, 0.0139], ["N", 0.329, 0.4961, 0.0125], ["N", 0.5022, 0.8313, 0.0133], ["N", 0.4982, 0.3298, 0.0143], ["N", 0.6666, 0.6661, 0.0144], ["N", 0.8305, 0.9977, 0.0138], ["N", 0.664, 0.1637, 0.0144], ["N", 0.8318, 0.498, 0.0133], ["N", 0.0038, 0.8337, 0.014], ["N", 0.9974, 0.3319, 0.014], ["Ga", 0.1667, 0.6666, 0.0552], ["Ga", 0.3333, 0.0007, 0.0548], ["Ga", 0.1671, 0.1678, 0.0555], ["Ga", 0.3321, 0.4992, 0.055], ["Ga", 0.5011, 0.8333, 0.0551], ["Ga", 0.4998, 0.3324, 0.0555], ["Ga", 0.6668, 0.6672, 0.0557], ["Ga", 0.8321, 0.9994, 0.0555], ["Ga", 0.6661, 0.1663, 0.0556], ["Ga", 0.8328, 0.4993, 0.0553], ["Ga", 0.0012, 0.8334, 0.0557], ["Ga", 0.0, 0.3332, 0.0555], ["N", 0.0, 0.5, 0.0692], ["N", 0.1667, 0.8333, 0.0692], ["N", 0.0, 0.0, 0.0692], ["N", 0.1667, 0.3333, 0.0692], ["N", 0.3333, 0.6667, 0.0692], ["N", 0.3333, 0.1667, 0.0692], ["N", 0.5, 0.5, 0.0692], ["N", 0.6667, 0.8333, 0.0692], ["N", 0.5, 0.0, 0.0692], ["N", 0.6667, 0.3333, 0.0692], ["N", 0.8333, 0.6667, 0.0692], ["N", 0.8333, 0.1667, 0.0692], ["Ga", 0.0, 0.5, 0.1111], ["Ga", 0.1667, 0.8333, 0.1111], ["Ga", 0.0, 0.0, 0.1111], ["Ga", 0.1667, 0.3333, 0.1111], ["Ga", 0.3333, 0.6667, 0.1111], ["Ga", 0.3333, 0.1667, 0.1111], ["Ga", 0.5, 0.5, 0.1111], ["Ga", 0.6667, 0.8333, 0.1111], ["Ga", 0.5, 0.0, 0.1111], ["Ga", 0.6667, 0.3333, 0.1111], ["Ga", 0.8333, 0.6667, 0.1111], ["Ga", 0.8333, 0.1667, 0.1111], ["N", 0.1667, 0.6667, 0.1248], ["N", 0.3333, 1.0, 0.1248], ["N", 0.1667, 0.1667, 0.1248], ["N", 0.3333, 0.5, 0.1248], ["N", 0.5, 0.8333, 0.1248], ["N", 0.5, 0.3333, 0.1248], ["N", 0.6667, 0.6667, 0.1248], ["N", 0.8333, 1.0, 0.1248], ["N", 0.6667, 0.1667, 0.1248], ["N", 0.8333, 0.5, 0.1248], ["N", 0.0, 0.8333, 0.1248], ["N", 1.0, 0.3333, 0.1248], ["Ga", 0.1667, 0.6667, 0.1666], ["Ga", 0.3333, 1.0, 0.1666], ["Ga", 0.1667, 0.1667, 0.1666], ["Ga", 0.3333, 0.5, 0.1666], ["Ga", 0.5, 0.8333, 0.1666], ["Ga", 0.5, 0.3333, 0.1666], ["Ga", 0.6667, 0.6667, 0.1666], ["Ga", 0.8333, 1.0, 0.1666], ["Ga", 0.6667, 0.1667, 0.1666], ["Ga", 0.8333, 0.5, 0.1666], ["Ga", 0.0, 0.8333, 0.1666], ["Ga", 1.0, 0.3333, 0.1666], ["N", 0.0, 0.5, 0.1803], ["N", 0.1667, 0.8333, 0.1803], ["N", 0.0, 0.0, 0.1803], ["N", 0.1667, 0.3333, 0.1803], ["N", 0.3333, 0.6667, 0.1803], ["N", 0.3333, 0.1667, 0.1803], ["N", 0.5, 0.5, 0.1803], ["N", 0.6667, 0.8333, 0.1803], ["N", 0.5, 0.0, 0.1803], ["N", 0.6667, 0.3333, 0.1803], ["N", 0.8333, 0.6667, 0.1803], ["N", 0.8333, 0.1667, 0.1803], ["Ga", 0.0, 0.5, 0.2222], ["Ga", 0.1667, 0.8333, 0.2222], ["Ga", 0.0, 0.0, 0.2222], ["Ga", 0.1667, 0.3333, 0.2222], ["Ga", 0.3333, 0.6667, 0.2222], ["Ga", 0.3333, 0.1667, 0.2222], ["Ga", 0.5, 0.5, 0.2222], ["Ga", 0.6667, 0.8333, 0.2222], ["Ga", 0.5, 0.0, 0.2222], ["Ga", 0.6667, 0.3333, 0.2222], ["Ga", 0.8333, 0.6667, 0.2222], ["Ga", 0.8333, 0.1667, 0.2222], ["N", 0.1667, 0.6667, 0.2358], ["N", 0.3333, 1.0, 0.2358], ["N", 0.1667, 0.1667, 0.2358], ["N", 0.3333, 0.5, 0.2358], ["N", 0.5, 0.8333, 0.2358], ["N", 0.5, 0.3333, 0.2358], ["N", 0.6667, 0.6667, 0.2358], ["N", 0.8333, 1.0, 0.2358], ["N", 0.6667, 0.1667, 0.2358], ["N", 0.8333, 0.5, 0.2358], ["N", 0.0, 0.8333, 0.2358], ["N", 1.0, 0.3333, 0.2358], ["H", 0.3333, 1.0, 0.2577], ["H", 0.1667, 0.1667, 0.2577], ["H", 0.3333, 0.5, 0.2577], ["H", 0.5, 0.8333, 0.2577], ["H", 0.6667, 0.6667, 0.2577], ["H", 0.6667, 0.1667, 0.2577], ["H", 0.8333, 0.5, 0.2577], ["H", 0.0, 0.8333, 0.2577], ["H", 1.0, 0.3333, 0.2577], ["O", 0.9806, 0.7014, 0.6924], ["O", 0.4909, 0.8479, 0.7443], ["O", 0.6691, 0.4897, 0.9094], ["O", 0.3629, 0.8151, 0.9075], ["Al", 0.1395, 0.1596, 0.9468], ["Al", 0.3492, 0.8324, 0.9455], ["Al", 0.8581, 0.8457, 0.946], ["O", 0.3292, 0.3427, 0.6842], ["In", 0.3866, 0.4129, 0.7321], ["In", 0.9923, 0.3194, 0.6661], ["Al", 0.3851, 0.0994, 0.8851], ["O", 0.1516, 0.4802, 0.6876], ["In", 0.0086, 0.8524, 0.6622], ["In", 0.7979, 0.2558, 0.7963], ["Al", 0.485, 0.8794, 0.7084], ["O", 0.2198, 0.9463, 0.895], ["O", 0.6518, 0.031, 0.901], ["In", 0.8228, 0.5098, 0.8786], ["O", 0.0564, 0.8266, 0.8002], ["O", 0.3843, 0.7052, 0.6941], ["In", 0.7876, 0.1905, 0.8711], ["O", 0.0207, 0.0292, 0.6402], ["O", 0.1955, 0.2087, 0.7444], ["Al", 0.2153, 0.2013, 0.783], ["Al", 0.1203, 0.4115, 0.7704], ["In", 0.4017, 0.5217, 0.8125], ["In", 0.5155, 0.277, 0.8351], ["O", 0.534, 0.8596, 0.8519], ["O", 0.5094, 0.4947, 0.9629], ["O", 0.5612, 0.6155, 0.7208], ["In", 0.3375, 0.8395, 0.6568], ["O", 0.3428, 0.8643, 0.8036], ["O", 0.0207, 0.9213, 0.7337], ["Al", 0.9634, 0.3247, 0.9438], ["O", 0.8617, 0.6994, 0.9626], ["O", 0.7575, 0.4574, 0.7304], ["In", 0.9049, 0.7635, 0.8341], ["O", 0.4857, 0.1594, 0.9155], ["O", 0.646, 0.0089, 0.6913], ["O", 0.7788, 0.9378, 0.7503], ["In", 0.3379, 0.5256, 0.6652], ["Al", 0.6919, 0.6702, 0.6551], ["O", 0.2131, 0.3568, 0.7935], ["O", 0.8798, 0.3057, 0.9106], ["In", 0.5718, 0.5614, 0.8796], ["Al", 0.6186, 0.2817, 0.7241], ["O", 0.7777, 0.6695, 0.8671], ["In", 0.5922, 0.7378, 0.76], ["O", 0.1529, 0.0543, 0.6871], ["O", 0.8251, 0.1803, 0.9618], ["O", 0.6485, 0.1635, 0.7454], ["O", 0.6828, 0.5293, 0.678], ["O", 0.9961, 0.4865, 0.9601], ["Al", 0.0722, 0.9714, 0.8925], ["O", 0.4908, 0.3042, 0.742], ["O", 0.9433, 0.5856, 0.8413], ["O", 0.2356, 0.7762, 0.8513], ["O", 0.5538, 0.2115, 0.6898], ["O", 0.9314, 0.3025, 0.8316], ["In", 0.6524, 0.4646, 0.7697], ["In", 0.7967, 0.9793, 0.6684], ["Al", 0.2547, 0.2952, 0.8869], ["O", 0.8138, 0.1483, 0.642], ["In", 0.6528, 0.1516, 0.9353], ["O", 0.5168, 0.7546, 0.8038], ["O", 0.334, 0.1928, 0.6384], ["O", 0.1674, 0.8417, 0.6385], ["O", 0.6429, 0.3068, 0.9612], ["O", 0.5152, 0.4686, 0.8394], ["O", 0.8067, 0.036, 0.849], ["O", 0.8409, 0.6794, 0.6365], ["O", 0.3295, 0.1726, 0.8054], ["Al", 0.2276, 0.5965, 0.7163], ["O", 0.3827, 0.4363, 0.9087], ["O", 0.1884, 0.8126, 0.9591], ["In", 0.1662, 0.7444, 0.7764], ["O", 0.6921, 0.8151, 0.9589], ["O", 0.5611, 0.7274, 0.9002], ["O", 0.3601, 0.2342, 0.8733], ["O", 0.6903, 0.3069, 0.8628], ["O", 0.1591, 0.3144, 0.6413], ["Al", 0.1939, 0.1813, 0.6588], ["In", 0.5057, 0.3374, 0.6647], ["In", 0.4886, 0.997, 0.7718], ["O", 0.1362, 0.1425, 0.9094], ["In", 0.1773, 0.8769, 0.7194], ["O", 0.7783, 0.6858, 0.762], ["O", 0.9576, 0.1317, 0.7004], ["O", 0.9972, 0.0048, 0.9623], ["In", 0.8082, 0.1231, 0.733], ["O", 0.6651, 0.315, 0.6401], ["O", 0.0464, 0.643, 0.8993], ["Al", 0.2081, 0.783, 0.8871], ["O", 0.4924, 0.5155, 0.7743], ["O", 0.3577, 0.9243, 0.6964], ["O", 0.048, 0.0843, 0.796], ["In", 0.5037, 0.3399, 0.9346], ["O", 0.0589, 0.9687, 0.8543], ["O", 0.1521, 0.6821, 0.7333], ["In", 0.4873, 0.6318, 0.9383], ["O", 0.2446, 0.4918, 0.7423], ["Al", 0.0813, 0.0887, 0.7184], ["In", 0.2399, 0.9703, 0.8258], ["In", 0.9946, 0.6599, 0.9396], ["O", 0.3296, 0.6681, 0.6369], ["O", 0.7902, 0.8437, 0.8124], ["O", 0.1099, 0.3005, 0.9577], ["In", 0.919, 0.8972, 0.7746], ["O", 0.4929, 0.9782, 0.9607], ["O", 0.9834, 0.4788, 0.64], ["O", 0.4254, 0.0641, 0.8506], ["O", 0.8155, 0.3012, 0.686], ["O", 0.6639, 0.3362, 0.8], ["Al", 0.6549, 0.1654, 0.6652], ["O", 0.1427, 0.3032, 0.8625], ["O", 0.675, 0.8134, 0.6388], ["In", 0.8567, 0.5026, 0.6701], ["O", 0.804, 0.8043, 0.6824], ["O", 0.2877, 0.952, 0.7572], ["O", 0.9425, 0.2809, 0.7632], ["In", 0.7785, 0.6576, 0.7172], ["O", 0.3531, 0.6837, 0.9599], ["O", 0.2945, 0.5901, 0.8374], ["O", 0.6591, 0.0416, 0.8005], ["O", 0.303, 0.195, 0.9605], ["O", 0.1033, 0.5416, 0.7896], ["O", 0.9396, 0.8518, 0.9143], ["Al", 0.6738, 0.91, 0.8233], ["In", 0.0825, 0.5165, 0.835], ["Al", 0.3808, 0.7741, 0.8307], ["O", 0.5162, 0.5295, 0.6401], ["In", 0.0149, 0.1435, 0.836], ["Al", 0.5343, 0.8643, 0.8892], ["O", 0.5185, 0.0185, 0.6406]]}, "definitions": "The barrier for holes is the channel's valence edge less the insulator's, and that for electrons is the insulator's conduction edge less the channel's. By our own rule, the glass's valence edge passes over one filled level for every 20 anions, which in oxides usually puts it 0.2 to 0.7 eV under the highest, and with nitrogen can put it further. Its conduction edge passes over up to as many empty levels that are spread over fewer than ten atoms.", "run_times": ["r²SCAN and HSE06 on the channel's crystal (4 atoms): 11 s on 16 vCPUs (Intel Xeon).", "melt, quench and vibrations of the glass with PET-MAD, 6 runs (120 atoms): 2,015 to 5,563 s each on 4 vCPUs (AMD EPYC).", "r²SCAN relaxation of the glass in the DFT code, 6 runs (120 atoms): 135 to 402 s each on 16 vCPUs (Intel Xeon).", "levels of the glass in the DFT code, once with HSE06 and twice with dielectric-dependent PBE0, 6 runs (120 atoms): 400 to 632 s each on 16 vCPUs (Intel Xeon).", "melt and quench of the insulator on the channel with PET-MAD, 10 runs (302 atoms): 809 to 1,799 s each on 16 vCPUs (AMD EPYC, Intel Xeon).", "r²SCAN relaxation of the stack in the DFT code, 10 runs (392 atoms): 377 to 898 s each on 16 vCPUs (Intel Xeon)."]}